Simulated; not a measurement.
{"formula": "Ag2NiPdO4", "space_group": "P2/m", "property": "lattice thermal conductivity", "of": {"temperature_K": 300}, "method": {"name": "the phonons' Boltzmann equation with three-phonon, four-phonon and isotope scattering but none by electrons or spins, and wave-like tunnelling between branches, on forces from r²SCAN+U", "program": "The DFT code, phono3py 4.13 and FourPhonon 1.3, with our own scripts for the force constants", "known_error": "In our test of r²SCAN near 300 K on 44 crystals that are bonded in three dimensions, it lay typically 13% above single crystals' measured values and 50% above polycrystals', and one in ten was off by a factor of 2. None of those was a metal or a magnet, or held hydrogen."}, "notes": ["Ni and Pd are ordered here on sites with like surroundings, over which a real sample may mix them at random. The conductivity is the ordered model's. Scattering by disorder is left out, so the disordered alloy's may be several times lower, above all where it mixes unlike masses.", "The conductivity is a mean over directions, for the perfect lattice as it is at 0 K, whether or not that survives to this temperature.", "The force constants were fitted to the forces in 86 randomly displaced supercells, without the long-range forces of Born charges, which need a gap.", "The forces are those of the antiferromagnetic state that was calculated, at 0 K. Heat that the spins carry is left out, and so is their scattering of phonons. That scattering would lower the lattice's part, above all where the spins are disordered.", "The strongest bonds set the cubic forces' share, which says little of a loosely held atom.", "The carriers' medians are weighted by the heat that each mode carries, and that of the free path needn't be the product of the other two. These medians follow whichever modes still carry the heat, so more scattering can raise them.", "Branches are counted from the lowest at each wavevector.", "The phonons' mesh has 1,377 wavevectors, and a listed mode's share of the heat is that of all its equivalent wavevectors together. The modes nearest Γ also stand for the longer waves that the mesh misses, so their shares, and those of the lowest frequencies, depend on the mesh. The four-phonon rates are sampled at random, so the lifetime and share of a mode that is scattered mostly that way can be far off.", "Tunnelling between branches is in the conductivity, and is left out of the shares of the heat and of the medians.", "The grains' walls are taken to scatter every phonon. The values by axis within one grain include tunnelling.", "An element's sites are numbered in the order in which the structure lists them.", "The heat capacity and the diffusivity too are the vibrations' alone.", "The supercells' electrons are smeared by 0.2 eV, which weakens any anomaly that comes from the Fermi surface.", "Wavevectors q are in the reciprocal axes of the conventional cell.", "The remaining notes are on the crystal's structure and ground state.", "r²SCAN+U can choose the wrong magnetic order, or give one to a crystal that really has none."], "caution": "Some of these results are doubtful; see the notes after them.", "values": {"conductivity_W_per_m_K": 23, "conductivity_by_axis_W_per_m_K": {"a": 15, "b": 25, "c": 27}, "principal_conductivities_W_per_m_K": [15, 25, 28], "isotopically_pure_conductivity_W_per_m_K": 24, "conductivity_in_100_nm_grains_W_per_m_K": 13, "conductivity_by_axis_within_one_100_nm_grain_W_per_m_K": {"a": 10, "b": 16, "c": 13}, "frequency_below_which_heat_is_carried_in_100_nm_grains_cm-1": {"50%": 128, "90%": 242}, "percent_of_heat_by_the_lowest_three_branches_in_100_nm_grains": 30, "lattice_thermal_diffusivity_mm2_per_s": 8.7, "isochoric_heat_capacity_MJ_per_m3_K": 2.63, "heat_carriers": {"median_free_path_nm": 50, "median_speed_km_per_s": 3.1, "median_lifetime_ps": 15, "percent_of_heat_capacity_that_carries_half_the_heat": 2.5}, "frequency_below_which_heat_is_carried_cm-1": {"50%": 74, "90%": 213}, "percent_of_heat_by_frequency_cm-1": {"0 to 50": 38, "50 to 100": 17, "100 to 150": 21, "150 to 200": 12, "200 to 250": 7, "250 to 300": 2, "over 300": 3}, "percent_of_heat_by_branch": {"1": 24, "2": 16, "3": 12, "4": 1, "5": 7, "6": 8, "7 to 24": 32}, "modes_that_carry_the_most_heat": [{"branch": 1, "at": "q = (1/9, 1/17, 0)", "equivalent_wavevectors": 4, "frequency_cm-1": 19, "speed_km_per_s": 4.2, "lifetime_ps": 200, "percent_of_heat": 3.0}, {"branch": 1, "at": "q = (1/9, 0, 0)", "equivalent_wavevectors": 2, "frequency_cm-1": 15, "speed_km_per_s": 4.8, "lifetime_ps": 230, "percent_of_heat": 3.0}, {"branch": 3, "at": "q = (0, 1/17, 1/9)", "equivalent_wavevectors": 4, "frequency_cm-1": 47, "speed_km_per_s": 6.0, "lifetime_ps": 92, "percent_of_heat": 2.7}, {"branch": 3, "at": "q = (0, 0, 1/9)", "equivalent_wavevectors": 2, "frequency_cm-1": 43, "speed_km_per_s": 7.1, "lifetime_ps": 110, "percent_of_heat": 2.4}, {"branch": 1, "at": "q = (0, 1/17, 0)", "equivalent_wavevectors": 2, "frequency_cm-1": 10, "speed_km_per_s": 1.6, "lifetime_ps": 1300, "percent_of_heat": 1.7}, {"branch": 2, "at": "q = (0, 0, 1/9)", "equivalent_wavevectors": 2, "frequency_cm-1": 8, "speed_km_per_s": 1.4, "lifetime_ps": 1400, "percent_of_heat": 1.2}, {"branch": 1, "at": "q = (0, 0, 1/9)", "equivalent_wavevectors": 2, "frequency_cm-1": 8, "speed_km_per_s": 1.4, "lifetime_ps": 1100, "percent_of_heat": 1.0}, {"branch": 2, "at": "q = (0, 1/17, 1/9)", "equivalent_wavevectors": 4, "frequency_cm-1": 29, "speed_km_per_s": 3.3, "lifetime_ps": 99, "percent_of_heat": 0.9}], "heat_capacity_weighted_anharmonic_linewidth_percent_of_frequency": 0.88, "cubic_forces_at_classical_thermal_displacements_percent_of_harmonic": 16, "four_phonon_percent_of_heat_carrying_phonons_scattering": 19, "tunnelling_percent_of_conductivity": 1}, "structure": {"cell": {"a": 5.28, "b": 3.045, "c": 6.454, "beta": 106.17}, "sites": [["Ag", "1a", 0, 0, 0], ["Ag", "1e", 0.5, 0.5, 0], ["Ni", "1f", 0, 0.5, 0.5], ["Pd", "1g", 0.5, 0, 0.5], ["O", "2m", 0.1158, 0, 0.3347], ["O", "2n", 0.3975, 0.5, 0.664]], "relaxed_in": "r²SCAN+U (U = 2.4 eV on Ni)", "starting_structure": "a calculated one, made by putting other elements into a structure from the Materials Project or the Crystallography Open Database and relaxing it with the learned potential PET-OMat"}, "ground_state": {"method": "r²SCAN+U", "program": "dft", "energy_above_hull_meV_per_atom": 0, "magnetic_order": "antiferromagnetic"}, "notes_on_the_results": {"notes": ["The direction of the lowest principal value lies 1° from a.", "In r²SCAN+U the crystal has no gap, or one of under 0.1 eV. Heat that electrons carry, which is most of a good metal's, is left out, and so is their scattering of phonons. In our test, InAs, InSb and black phosphorus, whose calculated gaps are under 0.1 eV, came within 13% of their measured conductivities. Cu, TiC and θ-TaN came within 15% of the lattice's part in published calculations that have that scattering, but W was 4 times as high. Al was about 2 to 3.5 times as high as published even without it. TiN, HfN, TaC and NbC, which were checked for their high values, were 4 to 9 times as high as published lattice parts.", "The conductivity would be 51% higher without four-phonon scattering, and 2% lower in the relaxation-time approximation. The rise without four-phonon scattering is more than those collisions' share suggests, partly since it rests on modes with little other scattering, which are sampled coarsely.", "Our own correction for the longest sound waves, which phono3py's mesh samples poorly, gives 9% of the conductivity.", "By the fitted force constants, the lowest optical mode at Γ is 78 cm⁻¹, moving the atoms mostly along b, with 95% of its kinetic energy on Ag (68% on Ag2 and 28% on Ag1); and the lowest mode of the waves that double the cell, at q = (0, 0, 1/2), is 33 cm⁻¹, moving the atoms mostly along b, with 46% of its kinetic energy on Pd, 27% on Ni and 27% on O (14% on O1 and 13% on O2). Under 40 cm⁻¹ the fit can be off by tens of cm⁻¹, and can hide a weak instability. A mode can be low because its atoms are heavy, so these shares needn't show which atom is held most loosely.", "A separate calculation of its harmonic spectrum, by frozen waves, found no imaginary mode at its own wavevectors.", "The remaining notes are on the crystal's structure and ground state.", "The crystal comes out as a metal with its U, which suits insulators: a U favours moments, and an order of charges or orbitals that would open a gap can be missed."]}, "run_times": {"this_property": ["Drawing of randomly displaced supercells: 2 s on 4 vCPUs (AMD EPYC).", "r²SCAN+U single point, 90 runs (spin-polarised): from 45 s (48 atoms, 32 k-points) to 6.6 min (80 atoms, 60 k-points) on 16 vCPUs (AMD EPYC), summing to 3.2 h.", "phono3py and FourPhonon, phonon Boltzmann transport with three-phonon scattering and randomly sampled four-phonon processes, after a fit of force constants to given forces (8 atoms, 1,377 three-phonon q-points): 6.3 min on 16 vCPUs (AMD EPYC).", "Together these used 53 vCPU-hours."]}}